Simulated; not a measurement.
{"formula": "LaAgSb2", "space_group": "P4/nmm", "property": "relaxed structure and ground state", "method": {"name": "vdW-DF-cx", "program": "VASP 6.6.1", "in_general": "The crystal is relaxed with density functional theory in VASP, a plane-wave PAW code, using vdW-DF-cx, a nonlocal van der Waals functional, with spin. DFT starts from a learned potential's guess (PET-MAD or PET-OMat) where that lies near the starting structure, and from the starting structure too where the guess goes far. A few collinear magnetic orders are tried wherever a moment survives, and the relaxation keeps the starting symmetry unless such an order lowers it. All this is at 0 K, for perfectly ordered crystals, without zero-point energy, spin–orbit coupling or a Hubbard U. VASP gives the energies, forces and stresses, and our own optimiser moves the atoms and the cell, with the stress corrected for the finite cutoff."}, "structure": {"origin_choice": 2, "cell": {"a": 4.393, "c": 10.66}, "sites": [["La", "2c", 0.25, 0.25, 0.2584], ["Ag", "2a", 0.75, 0.25, 0], ["Sb", "2b", 0.75, 0.25, 0.5], ["Sb", "2c", 0.25, 0.25, 0.8283]], "relaxed_in": "vdW-DF-cx", "starting_structure": "a calculated one from the Materials Project", "before_relaxation": {"space_group": "P4/nmm", "origin_choice": 2, "cell": {"a": 4.403, "c": 11.067}, "sites": [["La", "2c", 0.25, 0.25, 0.263], ["Ag", "2a", 0.75, 0.25, 0], ["Sb", "2b", 0.75, 0.25, 0.5], ["Sb", "2c", 0.25, 0.25, 0.8333]]}}, "values": {"volume_Å3_per_atom": 25.71, "density_g_per_cm3": 7.92, "formation_energy_eV_per_atom": -0.774, "band_gap_eV": 0.0, "magnetic_order": "none"}, "notes_on_the_results": {"notes": ["Relaxed LaAgSb₂: space group P4/nmm, 8 atoms in the primitive cell, 25.71 Å³ per atom, 7.92 g/cm³", "Neighbours: La has 8 Sb (4 at 3.24 and 4 at 3.38 Å) and 4 Ag at 3.52 Å [distorted cuboctahedron]. Ag has 4 Sb at 2.86 Å, 4 Ag at 3.11 Å and 4 La at 3.52 Å. Sb1 has 4 Sb at 3.11 Å and 4 La at 3.38 Å. Sb2 has 4 Ag at 2.86 Å and 4 La at 3.24 Å.", "Formation energy: −0.774 eV per atom, from double hcp La (space group P6_3/mmc), fcc Ag (space group Fm-3m) and rhombohedral Sb (space group R-3m).", "Magnetism: no moments. No lower state came from starting with parallel spins.", "Band gap (vdW-DF-cx): none, so it is a metal. Its electrons could fill whole bands, but these overlap the next by at least 0.74 eV. The density of states at the Fermi level, averaged over about 0.1 eV, is 0.28 per eV per atom."]}, "run_times": {"this_calculation": ["VASP, vdW-DF-cx single point, 4 runs (8 atoms): from 57 s (147 k-points, light settings) to 2.4 min (256 k-points) on 16 vCPUs, summing to 7.0 min.", "The learned potential PET-OMat, finite-difference Hessian to precondition DFT's relaxation, 2 runs (8 atoms): 9 to 11 s each on 4 vCPUs (Intel Xeon).", "VASP, vdW-DF-cx relaxation, 2 runs (8 atoms): 5.1 min (100 k-points, 5 steps) and 8.5 min (256 k-points, 4 steps) on 16 vCPUs (AMD EPYC).", "VASP, vdW-DF-cx single point with band energies (8 atoms, 256 k-points, bands at 72 k-points): 6.2 min on 16 vCPUs (AMD EPYC).", "Together these used 7.2 vCPU-hours."]}}